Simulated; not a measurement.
{"formula": "Y2Be2FeSi2O10", "space_group": "P2_1/c", "property": "band gap and magnetic moments under pressure", "method": {"name": "r²SCAN+U (U = 2.5 eV on Fe), from cells of slightly less and more volume with the shape and atoms relaxed, at 0 K", "program": "dft", "known_error": "In our tests of r²SCAN on nine mostly stiff crystals without moments, the gap's dE/d ln V was on average 1.0 eV from the measured one and its dE/dP 7 meV per GPa, though a soft crystal's error per GPa can be many times that, and those tests say nothing of a magnet's slopes."}, "notes": ["The remaining notes are on the crystal's structure and ground state.", "In our tests on oxides, the gap in r²SCAN with a U missed measured ones by 0.5 eV on average, and was about as often too wide as too narrow.", "r²SCAN+U can choose the wrong magnetic order, or give one to a crystal that really has none."], "caution": "Some of these results are doubtful; see the notes after them.", "structure": {"cell": {"a": 4.747, "b": 7.499, "c": 9.944, "beta": 90.61}, "sites": [["Y", "4e", 0.0011, 0.1071, 0.6714], ["Be", "4e", 0.4648, 0.5867, 0.3346], ["Fe", "2a", 0, 0, 0], ["Si", "4e", 0.4814, 0.2201, 0.4222], ["O", "4e", 0.2013, 0.0874, 0.1674], ["O", "4e", 0.2389, 0.0851, 0.4706], ["O", "4e", 0.3079, 0.6521, 0.1954], ["O", "4e", 0.3143, 0.1073, 0.8579], ["O", "4e", 0.324, 0.7133, 0.4506]], "relaxed_in": "r²SCAN+U (U = 2.5 eV on Fe)", "starting_structure": "a calculated one from the Materials Project"}, "values": {"gap_slope_with_pressure_meV_per_GPa": -2.1, "gap_slope_with_log_volume_eV": 0.32, "least_direct_gap_slope_with_log_volume_eV": 0.36, "log_moment_slope_with_log_volume": 0.0, "hydrostatic_bulk_modulus_GPa": 156}, "ground_state": {"method": "r²SCAN+U", "program": "dft", "energy_above_hull_meV_per_atom": 0, "band_gap_eV": 3.63, "magnetic_order": "antiferromagnetic", "kind_of_order_is_decided_in_this_method": false}, "notes_on_the_results": {"notes": ["With 2% less and more volume (steps of 0.02 in ln V), and the shape and atoms relaxed, in the same magnetic order, the pressure changes by +3.29 and −2.96 GPa, which is a bulk modulus of 156 GPa. Each 1% of volume changes a by 0.34%, b by 0.40% and c by 0.26%, and the angles too.", "The r²SCAN+U gap changes by −10 meV when squeezed and by +3 meV when stretched, so dE/d ln V is 0.32 eV and dE/dP is −2.1 meV per GPa. The two sides differ, so that slope is rough.", "The least direct gap changes by −11 meV when squeezed and by +4 meV when stretched, so its dE/d ln V is 0.36 eV and its dE/dP is −2.3 meV per GPa. The two sides differ, so that slope is rough.", "The integral of the spin density's size, which is 0.24 μB per atom, changes by −0.01% when squeezed and by +0.01% when stretched, so d ln m/d ln V is 0.00.", "A slope of under 1 eV in the volume is within the method's error, so even its sign is unsure.", "The remaining notes are on the crystal's structure and ground state.", "The magnetic order is undecided, since the lowest states are too close to rank with confidence.", "The gap depends on the order: in r²SCAN+U and on the same k-points, another state, with a net moment of 4.0 μB per formula unit, has a gap that is 0.09 eV narrower."]}, "run_times": {"this_property": ["r²SCAN+U relaxation in a fixed cell, 7 runs (34 atoms, 108 k-points, spin-polarised): from 83 s (3 steps) to 2.4 min (5 steps) on 16 vCPUs (AMD EPYC), summing to 15 min.", "r²SCAN+U single point with band energies, 3 runs (34 atoms, 108 k-points, bands at 40 k-points, spin-polarised): 41 to 50 s each on 16 vCPUs (AMD EPYC), summing to 2.3 min.", "Together these used 4.5 vCPU-hours."]}}